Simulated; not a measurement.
{"material": "amorphous SiO₂/largely crystalline HfO₂ with an oxide layer of 75% Zr and 25% Sr", "family": "dipole layers between amorphous silica and largely crystalline hafnia", "design": {"dopant": "Sr", "codopant": "Zr", "share": 75}, "added_cations_1e14_per_cm2": {"Sr": 1.81, "Zr": 5.44}, "method": "Learned potentials made this structure. NEP89 quenched the two films, and PET-MAD relaxed them, and then, with every mass set to 25 u, melted the middle of the stack at 5000 K, held it at 3200 K for 4.5 ps, cooled it to 1400 K in 9 ps and then to 100 K, and relaxed it. r²SCAN at 500 eV (PAW, Γ point, dipole correction) then relaxed it for up to 12 steps, towards 0.12 eV/Å. Atoms tagged 0 stayed where the potentials put them, and those tagged 2 moved as one body. The undoped stacks' and crystalline oxides' values were calculated beforehand in the DFT code, with the same PAW files. A threshold shift is the vacuum step of a blank, which is the same stack with a layer of HfO₂, less this stack's.", "check_against_measurements": "This method missed its check: for six elements, differences between mean shifts were 0.32 V off, where 0.25 was allowed and predicting no change gives 0.44. That supports a large change's direction, and not its size. The other quantities are unchecked. Measured with Sr alone, in other stacks: the most negative of five caps of unknown dose (Kirsch et al., Applied Physics Letters, 2008), whose shifts were 0.25 to 0.6 V in size (Sivasubramani et al., VLSI Symposium 2007). No measured shift was compared for Zr.", "limits": "There is no silicon channel, gate metal or fixed charge, and the layer was put at the interface by hand. The potentials have no explicit long-range electrostatics. PET-MAD's energies favour large dipoles more than r²SCAN's do, so it probably exaggerates differences between layers. The slab's free faces can set its gap. The melt's height is fixed by an assumed volume for each oxide, which the added thickness mostly repeats.", "note": "This is one small glass. Its step scatters from glass to glass by 0.6 to 1.2 V, depending on the layer, so only the mean of many is a prediction. A state's shares are as the DFT code divides it among the atoms, and another division would give other shares.", "zero_of_the_shifts": "The blank only adds HfO₂ to HfO₂, which should shift nothing, yet its vacuum step lies 0.26 ± 0.05 V from that of the stack with no layer, for an unknown cause. So the zero of these shifts is unsure by about that much, and those from the blank were mostly more negative than the measured ones.", "threshold_shift_of_all_cells_V": {"mean": -0.429, "standard_error": 0.064, "cells": 127, "mean_from_the_stack_with_no_layer": -0.161}, "r2SCAN": {"vacuum_step_hafnia_less_silica_eV": -1.095, "slab_gap_eV": 4.277, "highest_filled_state_shares": {"O": 0.95, "Si": 0.0, "Hf": 0.05, "Sr": 0.0, "Zr": 0.0}, "lowest_empty_state_shares": {"O": 0.38, "Si": 0.0, "Hf": 0.17, "Sr": 0.0, "Zr": 0.44}, "threshold_shift_V": -0.135, "largest_force_left_eV_per_angstrom": 0.065, "dopants": {"Sr": {"effective_coordination_number": 6.14, "oxygen_bond_angstrom": 2.63, "share_of_its_oxygens_on_Si": 0.27, "share_of_its_oxygens_on_Hf": 0.53}, "Zr": {"effective_coordination_number": 4.91, "oxygen_bond_angstrom": 2.043, "share_of_its_oxygens_on_Si": 0.3, "share_of_its_oxygens_on_Hf": 0.61}}, "Si_O_Si_bridges": 45, "oxygens_on_one_Si": 7, "O_O_bonds": 0}, "structure_from_the_learned_potentials": {"cell_angstrom": [10.5, 10.5, 29.0], "elements": "O Si O O Si Si O O O O O Si O Si O Si O O Si O O O O Si Si O Si O Si O Si O O O Si Si O O Si O O O Si O Si O Si Si Si O O O Si Si O O O Si O O O O O O O Si O O O O O O O O O Hf Hf O O O O O O O O Hf O O O O O O O Hf O O O O O O Hf Hf O O O O Hf O Hf Hf O O O Hf Hf O O O O Hf O O O Hf O Hf O O O Hf Hf Hf O Hf O Hf O Hf Hf Hf Hf O O Hf O O O O O Sr O O Zr Sr O O Zr Zr Zr O Zr O Zr O O O", "tags": "1000001100100110001011011011110010101011100100010011000011100010000010102122111222221221122212122111122111111221111212211121222222222211112211111111111111111111111111", "positions_angstrom": [[8.39, 9.31, 9.536], [5.124, 1.172, 6.115], [5.323, 3.706, 8.453], [8.865, 1.651, 5.818], [7.66, 2.62, 6.336], [10.136, 1.412, 6.788], [7.64, 1.406, 12.406], [3.7, 0.734, 10.189], [8.237, 4.099, 6.084], [4.528, 6.225, 8.459], [0.861, 8.825, 12.844], [8.641, 9.618, 7.945], [7.549, 8.554, 5.093], [3.529, 1.348, 11.69], [7.974, 6.04, 14.594], [0.167, 6.698, 8.479], [8.772, 8.165, 7.243], [3.753, 8.69, 8.92], [2.942, 10.045, 9.315], [9.89, 0.076, 7.666], [9.648, 4.252, 9.932], [5.004, 1.348, 12.384], [0.75, 8.021, 7.682], [10.39, 9.824, 13.847], [2.073, 9.382, 11.971], [2.434, 0.303, 7.978], [7.182, 8.77, 10.53], [9.28, 5.593, 12.196], [2.157, 3.773, 10.727], [3.312, 4.404, 9.839], [5.025, 7.752, 8.503], [9.002, 6.321, 5.274], [6.273, 2.048, 10.207], [10.246, 2.674, 7.816], [9.262, 1.582, 11.981], [6.013, 2.256, 8.65], [9.989, 0.269, 12.535], [3.163, 4.462, 7.055], [10.204, 2.819, 9.453], [1.224, 4.908, 11.394], [6.312, 10.081, 10.929], [3.552, 1.296, 5.734], [1.809, 5.321, 6.753], [2.897, 2.846, 11.859], [9.44, 5.14, 6.302], [1.423, 5.681, 8.306], [2.34, 0.419, 6.369], [10.216, 5.417, 10.937], [8.935, 7.883, 5.634], [7.305, 10.165, 7.22], [1.813, 9.508, 10.365], [9.861, 2.854, 12.759], [4.047, 4.688, 8.447], [1.264, 8.144, 6.133], [5.156, 1.198, 7.753], [0.493, 4.634, 6.033], [6.202, 7.852, 9.616], [6.326, 1.069, 11.476], [9.396, 1.705, 10.354], [9.471, 5.82, 7.78], [0.996, 1.225, 5.963], [10.416, 8.448, 5.23], [0.183, 0.13, 17.874], [2.024, 6.709, 5.887], [6.22, 2.295, 5.624], [6.49, 9.203, 6.172], [7.465, 2.416, 7.941], [5.609, 8.139, 7.027], [10.339, 6.802, 10.052], [2.268, 9.375, 5.846], [1.271, 2.72, 9.878], [5.518, 10.246, 5.437], [4.325, 5.026, 23.857], [2.728, 4.936, 20.029], [6.809, 10.275, 22.089], [8.284, 3.276, 23.476], [9.694, 10.215, 19.704], [5.398, 8.656, 20.284], [2.212, 5.844, 17.167], [1.559, 3.272, 22.091], [4.327, 8.524, 23.854], [6.806, 3.277, 22.094], [9.532, 3.284, 21.889], [4.327, 1.525, 23.854], [1.159, 10.3, 14.837], [5.694, 5.026, 22.384], [4.285, 10.278, 21.897], [7.834, 0.484, 16.988], [5.483, 4.955, 20.268], [1.56, 6.772, 22.093], [1.885, 1.52, 23.904], [9.579, 1.528, 23.843], [8.845, 8.796, 18.591], [0.446, 5.023, 22.376], [5.431, 7.245, 17.705], [7.139, 8.527, 23.905], [1.884, 5.02, 23.906], [0.302, 1.468, 20.236], [0.197, 8.493, 20.286], [3.785, 9.096, 15.847], [1.646, 1.546, 18.587], [0.449, 8.522, 22.373], [4.281, 6.778, 21.898], [7.834, 3.155, 14.811], [5.786, 1.727, 16.188], [2.72, 3.294, 18.098], [9.192, 9.433, 16.573], [3.08, 1.617, 19.983], [5.802, 8.914, 16.56], [0.45, 1.522, 22.373], [7.14, 1.525, 23.904], [7.628, 6.463, 19.341], [10.372, 5.015, 20.181], [6.688, 1.712, 18.292], [4.082, 3.483, 19.8], [1.885, 8.524, 23.904], [2.468, 1.261, 16.632], [6.808, 6.775, 22.094], [1.562, 10.273, 22.088], [1.371, 4.833, 18.638], [5.563, 7.388, 14.686], [5.238, 3.256, 18.109], [9.578, 5.028, 23.85], [9.322, 3.04, 19.728], [9.58, 8.524, 23.845], [8.285, 6.774, 23.477], [4.28, 3.281, 21.899], [9.532, 6.777, 21.888], [7.138, 5.025, 23.907], [3.03, 3.272, 23.483], [8.286, 10.274, 23.474], [5.697, 1.525, 22.382], [9.535, 10.276, 21.888], [3.032, 10.272, 23.48], [8.289, 1.204, 19.635], [3.997, 2.629, 16.512], [5.465, 10.3, 18.065], [5.726, 6.821, 19.594], [3.031, 6.772, 23.483], [5.698, 8.526, 22.382], [4.309, 10.389, 19.75], [5.595, 1.522, 20.125], [0.248, 3.111, 18.323], [9.518, 6.943, 19.588], [2.456, 0.437, 12.489], [6.576, 9.79, 14.682], [2.256, 6.803, 14.584], [3.392, 3.469, 14.985], [0.068, 4.675, 15.086], [1.438, 2.367, 14.23], [7.667, 8.115, 16.337], [2.665, 10.0, 18.611], [7.41, 1.201, 15.041], [7.495, 5.445, 16.954], [0.52, 8.332, 16.589], [3.428, 8.548, 12.323], [3.746, 7.906, 14.172], [9.022, 4.468, 13.877], [1.991, 9.731, 16.625], [9.308, 0.383, 14.967], [0.864, 6.364, 15.925], [10.171, 6.094, 17.872], [7.508, 7.892, 13.996], [7.892, 3.406, 18.423], [9.437, 8.578, 14.451], [7.545, 8.11, 11.965]]}, "structure_after_r2SCAN": {"cell_angstrom": [10.5, 10.5, 29.0], "elements": "O Si O O Si Si O O O O O Si O Si O Si O O Si O O O O Si Si O Si O Si O Si O O O Si Si O O Si O O O Si O Si O Si Si Si O O O Si Si O O O Si O O O O O O O Si O O O O O O O O O Hf Hf O O O O O O O O Hf O O O O O O O Hf O O O O O O Hf Hf O O O O Hf O Hf Hf O O O Hf Hf O O O O Hf O O O Hf O Hf O O O Hf Hf Hf O Hf O Hf O Hf Hf Hf Hf O O Hf O O O O O Sr O O Zr Sr O O Zr Zr Zr O Zr O Zr O O O", "tags": "1000001100100110001011011011110010101011100100010011000011100010000010102122111222221221122212122111122111111221111212211121222222222211112211111111111111111111111111", "positions_angstrom": [[8.397, 9.315, 9.529], [5.124, 1.172, 6.115], [5.323, 3.706, 8.453], [8.865, 1.651, 5.818], [7.66, 2.62, 6.336], [10.136, 1.412, 6.788], [7.612, 1.3, 12.345], [3.7, 0.709, 10.182], [8.237, 4.099, 6.084], [4.528, 6.225, 8.459], [0.838, 8.72, 12.729], [8.641, 9.618, 7.945], [7.549, 8.554, 5.093], [3.508, 1.298, 11.688], [8.005, 5.913, 14.548], [0.167, 6.698, 8.479], [8.772, 8.165, 7.243], [3.753, 8.69, 8.92], [2.934, 10.038, 9.301], [9.89, 0.076, 7.666], [9.647, 4.239, 9.912], [4.989, 1.281, 12.374], [0.75, 8.021, 7.682], [10.307, 9.709, 13.676], [2.044, 9.327, 11.893], [2.434, 0.303, 7.978], [7.19, 8.738, 10.486], [9.262, 5.54, 12.172], [2.147, 3.729, 10.72], [3.294, 4.368, 9.823], [5.025, 7.752, 8.503], [9.002, 6.321, 5.274], [6.248, 2.025, 10.205], [10.246, 2.674, 7.816], [9.224, 1.469, 11.873], [6.013, 2.256, 8.65], [9.945, 0.119, 12.325], [3.163, 4.462, 7.055], [10.186, 2.8, 9.442], [1.223, 4.877, 11.38], [6.268, 10.018, 10.875], [3.552, 1.296, 5.734], [1.809, 5.321, 6.753], [2.893, 2.798, 11.84], [9.44, 5.14, 6.302], [1.423, 5.681, 8.306], [2.34, 0.419, 6.369], [10.218, 5.395, 10.922], [8.935, 7.883, 5.634], [7.305, 10.165, 7.22], [1.764, 9.516, 10.3], [9.832, 2.722, 12.665], [4.047, 4.688, 8.447], [1.264, 8.144, 6.133], [5.156, 1.198, 7.753], [0.493, 4.634, 6.033], [6.224, 7.812, 9.578], [6.282, 0.998, 11.433], [9.322, 1.672, 10.257], [9.471, 5.82, 7.78], [0.996, 1.225, 5.963], [10.416, 8.448, 5.23], [0.102, -0.014, 17.658], [2.024, 6.709, 5.887], [6.22, 2.295, 5.624], [6.49, 9.203, 6.172], [7.465, 2.416, 7.941], [5.609, 8.139, 7.027], [10.342, 6.789, 10.052], [2.268, 9.375, 5.846], [1.24, 2.672, 9.9], [5.518, 10.246, 5.437], [4.188, 4.874, 23.616], [2.626, 4.786, 19.798], [6.672, 10.123, 21.849], [8.147, 3.123, 23.236], [9.596, 10.071, 19.481], [5.291, 8.51, 20.047], [2.13, 5.722, 16.944], [1.423, 3.12, 21.85], [4.19, 8.372, 23.613], [6.67, 3.124, 21.853], [9.395, 3.132, 21.648], [4.191, 1.373, 23.613], [1.039, 10.203, 14.695], [5.558, 4.874, 22.143], [4.148, 10.125, 21.656], [7.801, 0.406, 16.769], [5.375, 4.808, 20.028], [1.423, 6.62, 21.852], [1.748, 1.368, 23.663], [9.442, 1.375, 23.602], [8.746, 8.669, 18.362], [0.309, 4.87, 22.135], [5.328, 7.08, 17.484], [7.002, 8.374, 23.664], [1.747, 4.868, 23.665], [0.21, 1.319, 19.999], [0.082, 8.342, 20.05], [3.701, 8.884, 15.593], [1.552, 1.406, 18.35], [0.312, 8.369, 22.133], [4.144, 6.625, 21.658], [7.713, 3.05, 14.684], [5.688, 1.53, 15.979], [2.635, 3.154, 17.859], [9.128, 9.328, 16.372], [2.994, 1.467, 19.728], [5.696, 8.773, 16.351], [0.313, 1.369, 22.132], [7.003, 1.372, 23.663], [7.521, 6.333, 19.094], [10.267, 4.86, 19.942], [6.622, 1.572, 18.082], [3.986, 3.343, 19.556], [1.748, 8.371, 23.664], [2.396, 1.109, 16.407], [6.672, 6.623, 21.854], [1.425, 10.12, 21.847], [1.282, 4.692, 18.399], [5.522, 7.154, 14.47], [5.181, 3.15, 17.863], [9.441, 4.875, 23.609], [9.242, 2.905, 19.491], [9.443, 8.372, 23.604], [8.148, 6.621, 23.237], [4.143, 3.128, 21.658], [9.395, 6.624, 21.648], [7.001, 4.873, 23.666], [2.893, 3.119, 23.242], [8.149, 10.121, 23.234], [5.56, 1.372, 22.142], [9.398, 10.124, 21.648], [2.895, 10.119, 23.239], [8.199, 1.07, 19.404], [3.929, 2.465, 16.309], [5.407, 10.141, 17.845], [5.622, 6.678, 19.38], [2.895, 6.619, 23.242], [5.561, 8.373, 22.141], [4.222, 10.241, 19.516], [5.495, 1.378, 19.884], [0.163, 2.962, 18.082], [9.412, 6.792, 19.339], [2.437, 0.365, 12.46], [6.473, 9.64, 14.508], [2.145, 6.608, 14.352], [3.376, 3.332, 14.787], [0.048, 4.464, 14.953], [1.338, 2.243, 14.179], [7.574, 8.022, 16.14], [2.604, 9.839, 18.368], [7.31, 1.072, 14.832], [7.185, 5.227, 16.74], [0.453, 8.197, 16.402], [3.402, 8.476, 12.18], [3.69, 7.645, 13.955], [8.973, 4.327, 13.788], [1.928, 9.56, 16.412], [9.2, 0.258, 14.722], [0.757, 6.236, 15.724], [10.104, 5.957, 17.649], [7.467, 7.737, 13.886], [7.804, 3.278, 18.216], [9.392, 8.445, 14.291], [7.575, 8.041, 11.878]]}, "run_times": ["melt and quench of 2 cells with the learned potential PET-MAD, 64 runs (166 atoms): 2,000 to 5,212 s each on 4 vCPUs (AMD EPYC, Intel Xeon).", "r²SCAN relaxation, 128 runs (166 atoms): 101 to 847 s each on 16 vCPUs (AMD EPYC, Intel Xeon).", "HSE06 single point, 4 runs (166 atoms): 490 to 643 s each on 16 vCPUs (AMD EPYC)."]}